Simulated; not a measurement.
{"formula": "Sr2Ag(PO4)2", "space_group": "C2/m", "property": "band gap and magnetic moments under pressure", "method": {"name": "r²SCAN, from cells of slightly less and more volume with the shape and atoms relaxed, at 0 K", "program": "dft", "known_error": "In our tests of r²SCAN on nine mostly stiff crystals without moments, the gap's dE/d ln V was on average 1.0 eV from the measured one and its dE/dP 7 meV per GPa, though a soft crystal's error per GPa can be many times that, and those tests say nothing of a magnet's slopes."}, "notes": ["The remaining notes are on the crystal's structure and ground state.", "r²SCAN can choose the wrong magnetic order, or give one to a crystal that really has none."], "caution": "Some of these results are doubtful; see the notes after them.", "values": {"gap_slope_with_pressure_meV_per_GPa": 4.9, "gap_slope_with_log_volume_eV": -0.34, "least_direct_gap_slope_with_log_volume_eV": -0.56, "log_moment_slope_with_log_volume": 0.11, "hydrostatic_bulk_modulus_GPa": 68.4}, "structure": {"cell": {"a": 11.746, "b": 5.24, "c": 6.52, "beta": 105.82}, "sites": [["Ag", "2a", 0, 0, 0], ["Sr", "4i", 0.33, 0, 0.2847], ["P", "4i", 0.3509, 0, 0.7846], ["O", "4i", 0.2286, 0, 0.6227], ["O", "4i", 0.4498, 0, 0.6754], ["O", "8j", 0.1424, 0.2636, 0.0667]], "relaxed_in": "r²SCAN", "starting_structure": "a calculated one, made by putting other elements into a structure from the Materials Project or the Crystallography Open Database and relaxing it with the learned potential PET-OMat"}, "ground_state": {"method": "r²SCAN", "program": "dft", "energy_above_hull_meV_per_atom": 4, "band_gap_eV": 0.79, "magnetic_order": "antiferromagnetic"}, "notes_on_the_results": {"notes": ["With 2% less and more volume (steps of 0.02 in ln V), and the shape and atoms relaxed, in the same magnetic order, the pressure changes by +1.43 and −1.30 GPa, which is a bulk modulus of 68.4 GPa. Each 1% of volume changes a by 0.27%, b by 0.28% and c by 0.40%, and the angles too.", "The r²SCAN gap changes by +6 meV when squeezed and by −7 meV when stretched, so dE/d ln V is −0.34 eV and dE/dP is 4.9 meV per GPa.", "The least direct gap changes by +11 meV when squeezed and by −12 meV when stretched, so its dE/d ln V is −0.56 eV and its dE/dP is 8.2 meV per GPa.", "The integral of the spin density's size, which is 0.08 μB per atom, changes by −0.22% when squeezed and by +0.21% when stretched, so d ln m/d ln V is 0.11.", "A slope of under 1 eV in the volume is within the method's error, so even its sign is unsure.", "The remaining notes are on the crystal's structure and ground state.", "Without a U, the gap in r²SCAN of a compound with moments on an open d shell can be several times too narrow."]}, "run_times": {"this_property": ["r²SCAN relaxation in a fixed cell, 9 runs (26 atoms, 108 k-points, spin-polarised): from 39 s (3 steps) to 69 s (5 steps) on 16 vCPUs (AMD EPYC), summing to 8.7 min.", "r²SCAN single point with band energies, 3 runs (26 atoms, 108 k-points, bands at 76 k-points, spin-polarised): 42 to 50 s each on 16 vCPUs (AMD EPYC), summing to 2.3 min.", "Together these used 2.9 vCPU-hours."]}}